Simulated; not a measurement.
{"material": "Fm-3m Co(111) on P-3m1 Ni₂In₃(0001)", "family": "joints between two conductors", "design": {"substrate": "Ni2In3", "film": "Co Fm-3m", "fit": 1}, "method": "One abrupt interface between two stoichiometric slabs in vacuum, at 0 K, with the film strained to the substrate. Indices are on the axes of each space group's standard setting. Each crystal was relaxed beforehand in r²SCAN+rVV10 in VASP. The learned potential PET-MAD ranked its faces and endings, and with D3 chose the arrangement, and but for magnetic metals and some other magnets set the film's thinning and inner displacements and each slab's far face, which DFT holds as they are. r²SCAN+rVV10 in our DFT code (PAW, 480 eV, dipole correction) relaxed up to 6 Å on each side of the interface, and the same atoms of each slab alone, for up to three pairs of endings. The values are those of the pair with the highest work of separation less the cost of its two cuts, which is the potential's less what the bare slabs gain in DFT.", "check_against_measurements": {"summary": "The works were compared with published values for 30 pairs. The 6 pairs of solid elements, whose values rest on estimated surface energies, were 0.27 J/m² off (root mean square), but the 24 of a metal on a carbide, nitride or boride, mostly measured as liquid drops and then raised by 28% (the median by which the solid metals' calculated surface energies exceed their liquids' measured surface tensions), were 1.3 J/m² too high on average, and their differences hardly beat predicting none (1.15 against 1.26 J/m²). The work functions of 41 faces, nearly all of elements, were 0.31 eV off, and 0.11 eV too low on average. Works between other compounds, and the distance, are unchecked. About a fifth of the library was added after this comparison: most of its magnets, ordered alloys and semimetals, every crystal of over 24 atoms, and those with Pr, Nd or a noble gas.", "properties": {"work of separation": {"bar": "missed, with an error in a change of 1.18 J/m², against a bar of 0.45 and 1.44 for predicting no change", "least_change_taken_as_resolved": "1.45 J/m²"}, "contact potential": {"bar": "missed, with an error in a change of 0.41 eV, against a bar of 0.30 and 0.82 for predicting no change", "least_change_taken_as_resolved": "0.45 eV"}}}, "warnings": ["Nothing tests how far the two crystals would react in time, or whether this interface could be grown. Other faces, endings or oxygen contents can give very different values."], "substrate": {"formula": "Ni2In3", "space_group": "P-3m1", "lattice_lengths_A": [4.377, 4.377, 5.264], "face": "(0001)", "cells_in_the_ending": 1, "outer_planes_before_relaxing": "In, Ni at 1.1 Å, In at 1.9 Å, Ni at 2.6 Å", "on_the_relaxed_bare_face": "each element's outermost atom lies at a depth of 0.0 Å for In and 1.1 Å for Ni", "bare_work_function_eV": 4.35}, "film": {"formula": "Co", "space_group": "Fm-3m", "lattice_lengths_A": [3.502, 3.502, 3.502], "face": "(111)", "cells_in_the_ending": 1, "outer_planes_before_relaxing": "Co, Co at 2.0 Å", "note": "The lattice lengths are the unstrained crystal's, and the bare levels the strained film's.", "bare_work_function_eV": 5.09}, "fit": "3 cells of Co(111) on 1 of Ni₂In₃(0001), with [11-2] along [11-20], in 16.6 Å² and 33 atoms; the film is strained by +2.0% and +2.0% in the plane and −2.2% along its normal", "values": {"work_of_separation_J_per_m2": 2.59, "shortest_distance_across_A": 2.59, "contact_potential_eV": 0.75}, "standard_errors": {}, "definitions": {"work_of_separation_J_per_m2": "The energy to part the interface into two relaxed slabs, with the film still strained.", "shortest_distance_across_A": "The shortest distance between an atom of the substrate and one of the film.", "contact_potential_eV": "The film's work function less the substrate's, on the bare faces that join."}, "search": ["the learned potential PET-MAD, with D3's dispersion, relaxed 32 placings, and has a work of separation of 3.04 J/m² for this one", "Ni₂In₃ ends, before relaxing and in one cell of its face, in In, Ni at 1.1 Å, In at 1.9 Å, Ni at 2.6 Å", "the potential has no spin, and was given Ni in place of Co", "in the search, ferromagnetic Co kept its bulk's structure throughout"], "other_endings": [], "bonding": "shortest distance across 2.59 Å (Co–In, the film's atom first); contacts within 1.17 times their covalent radii and 0.7 Å of both atoms' shortest: Co–In 18.1 per nm² at 2.59–2.60 Å", "structure": {"cell_A": [[4.377, 0.0, 0.0], [-2.189, 3.791, 0.0], [0.0, 0.0, 40.32]], "symbols": "In Ni In Ni In In Ni In Ni In In Ni In Ni In Co Co Co Co Co Co Co Co Co Co Co Co Co Co Co Co Co Co", "substrate_atoms": 15, "positions_from_the_learned_potential_A": [[0.01, 2.53, 7.13], [2.19, 1.26, 8.21], [-2.19, 3.79, 8.93], [0.0, 2.53, 9.79], [2.19, 1.26, 10.83], [-0.0, 2.53, 12.38], [2.19, 1.26, 13.49], [0.0, 0.0, 14.24], [-0.0, 2.53, 14.98], [2.19, 1.26, 16.1], [0.0, 2.53, 17.63], [2.19, 1.26, 18.7], [0.0, 0.0, 19.49], [0.0, 2.53, 20.21], [2.19, 1.26, 21.26], [2.19, 1.26, 33.19], [0.73, 3.79, 31.21], [3.64, 1.26, 29.24], [2.19, 1.26, 27.26], [0.73, 3.79, 25.28], [3.64, 1.26, 23.31], [-0.0, 2.52, 33.19], [0.73, 1.26, 31.21], [1.46, 2.52, 29.24], [-0.0, 2.52, 27.26], [0.73, 1.26, 25.28], [1.46, 2.52, 23.31], [2.19, 3.79, 33.19], [2.91, 2.52, 31.21], [-0.73, 3.79, 29.24], [2.19, 3.79, 27.26], [2.91, 2.52, 25.28], [-0.73, 3.79, 23.31]], "relaxed_positions_A": [[0.01, 2.53, 7.13], [2.19, 1.26, 8.21], [-2.19, 3.79, 8.93], [0.0, 2.53, 9.79], [2.19, 1.26, 10.83], [0.0, 2.53, 12.38], [2.19, 1.26, 13.49], [0.0, 0.0, 14.24], [0.0, 2.53, 14.98], [2.19, 1.26, 16.1], [-0.0, 2.53, 17.64], [2.19, 1.26, 18.7], [0.0, 0.0, 19.48], [0.0, 2.53, 20.26], [2.19, 1.27, 21.23], [2.19, 1.27, 33.24], [0.73, 3.8, 31.27], [3.65, 1.27, 29.29], [2.19, 1.26, 27.3], [0.72, 3.79, 25.29], [3.68, 1.26, 23.34], [0.0, 2.53, 33.24], [0.73, 1.27, 31.27], [1.46, 2.53, 29.29], [-0.0, 2.53, 27.29], [0.73, 1.26, 25.29], [1.41, 2.55, 23.34], [2.19, 3.8, 33.24], [2.92, 2.53, 31.27], [-0.73, 3.8, 29.29], [2.19, 3.79, 27.3], [2.91, 2.52, 25.29], [-0.75, 3.74, 23.34]], "largest_force_eV_per_A": 0.03}, "run_times": ["structure search with the learned potential PET-MAD and D3 (33 atoms): 44 s on 16 vCPUs (Intel Xeon).", "r²SCAN+rVV10 relaxation of a slab in our DFT code, 3 runs (15 to 33 atoms): 16 to 162 s each on 16 vCPUs (AMD EPYC, Intel Xeon).", "r²SCAN+rVV10 single point of a slab in our DFT code, 3 runs (15 to 33 atoms): 20 to 282 s each on 16 vCPUs (Intel Xeon)."]}